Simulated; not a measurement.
{"formula": "CsSb", "space_group": "P2_12_12_1", "property": "electronic permittivity and Born charges", "method": {"name": "HSE06 perturbation theory, with the ions held, on the structure from r²SCAN+rVV10", "program": "dft", "known_error": "In our tests of HSE06 on 19 crystals without moments, the electronic permittivity was typically 2% from the measured one, and at worst 35% too low."}, "notes": ["The structure's stability wasn't tested in HSE06.", "The values leave out spin–orbit coupling.", "The remaining notes are on the crystal's structure and ground state.", "Without spin–orbit coupling, a narrow gap in r²SCAN+rVV10 of a compound of Sb, Te, Hg or Tl can be too wide as well as too narrow."], "caution": "Some of these results are doubtful; see the notes after them.", "values": {"electronic_permittivity": null, "refractive_index": null, "principal_refractive_indices": null, "birefringence": null, "reflectance_below_the_gap": null, "electronic_polarisability_Å3_per_formula_unit": null, "electronic_permittivity_tensor": null, "born_charges_e": null}, "structure": {"cell": {"a": 7.356, "b": 7.591, "c": 13.254}, "sites": [["Cs", "4a", 0.0921, 0.106, 0.4154], ["Cs", "4a", 0.1757, 0.3264, 0.7782], ["Sb", "4a", 0.091, 0.564, 0.528], ["Sb", "4a", 0.1783, 0.1744, 0.1159]], "relaxed_in": "r²SCAN+rVV10", "starting_structure": "a measured one from the Crystallography Open Database"}, "ground_state": {"method": "r²SCAN+rVV10", "program": "dft", "energy_above_hull_meV_per_atom": 0, "magnetic_order": "none"}, "notes_on_the_results": {"notes": ["Those differ slightly, which adds to the error of any difference between the runs, and can by itself fail a check.", "The numbers that follow are only as calculated, and are too unsure to count as results. The response to a field didn't converge with the k-points of our usual mesh, and no finer one was run.", "Electronic permittivity ε∞, with the ions held: 8.69 along a, 5.22 along b and 5.38 along c, with a mean of 6.43. Well below the gap and above the vibrations, the mean gives a refractive index of 2.536, and the birefringence is 0.663.", "Born charges in e, as means over directions: Cs1 +1.20 (principal values +0.94, +1.15 and +1.52), Cs2 +1.25 (principal values +0.87, +1.31 and +1.57), Sb1 −1.16 (principal values −1.52, −1.45 and −0.52), Sb2 −1.29 (principal values −1.56, −1.53 and −0.78).", "Where the gap without exact exchange is narrow or closed, as it is here, HSE06's electronic permittivity can be far off."]}, "run_times": {"this_property": ["HSE06 single point (16 atoms, 18 k-points): 71 s on 16 vCPUs (Intel Xeon).", "HSE06 DFPT permittivity and Born charges with their ground state (16 atoms, 18 k-points): 47 min on 32 vCPUs (Intel Xeon).", "r²SCAN DFPT permittivity and Born charges with their ground state (16 atoms, 18 k-points): 93 s on 16 vCPUs (AMD EPYC).", "r²SCAN DFPT permittivity and Born charges with their ground state (16 atoms, 36 k-points, 144-point k-mesh for the density and further k-points of its own for the field's response): 6.0 min on 16 vCPUs (Intel Xeon).", "Together these used 28 vCPU-hours."]}}